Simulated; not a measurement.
{"formula": "Pb8Fe3F24", "space_group": "P-1", "property": "a calculation that gave no result", "of": {"calculation": "magnetocrystalline anisotropy", "settings": {"functional": "r2SCAN", "self-consistent": false}}, "method": {"name": "magnetocrystalline anisotropy, for the crystal as relaxed in r²SCAN+U (U = 2.5 eV on Fe)", "program": "dft"}, "notes": ["The remaining notes are on the crystal's structure and ground state.", "In our tests on five chlorides and bromides, the gap in r²SCAN with a U was up to 1.5 eV too narrow. We have tested no fluoride, whose gap may be several eV too narrow.", "r²SCAN+U can choose the wrong magnetic order, or give one to a crystal that really has none."], "caution": "The crystal's structure or ground state is in some doubt; see the notes after the results.", "structure": {"cell": {"a": 5.61, "b": 9.4, "c": 10.405, "alpha": 74.82, "beta": 74.87, "gamma": 89.54}, "sites": [["Pb", "2i", 0.0882, 0.4359, 0.827], ["Pb", "2i", 0.1767, 0.8983, 0.6444], ["Pb", "2i", 0.2677, 0.3596, 0.4481], ["Pb", "2i", 0.3557, 0.829, 0.2608], ["Fe", "1a", 0, 0, 0], ["Fe", "2i", 0.4534, 0.2516, 0.0927], ["F", "2i", 0.0215, 0.875, 0.4498], ["F", "2i", 0.0367, 0.1402, 0.8165], ["F", "2i", 0.078, 0.6152, 0.3687], ["F", "2i", 0.109, 0.6423, 0.6422], ["F", "2i", 0.1709, 0.3695, 0.0852], ["F", "2i", 0.2677, 0.8751, 0.8991], ["F", "2i", 0.3009, 0.1076, 0.0285], ["F", "2i", 0.2925, 0.1374, 0.2821], ["F", "2i", 0.3984, 0.6241, 0.8247], ["F", "2i", 0.3833, 0.6573, 0.1], ["F", "2i", 0.4271, 0.391, 0.6428], ["F", "2i", 0.4851, 0.1325, 0.5437]], "relaxed_in": "r²SCAN+U (U = 2.5 eV on Fe)", "starting_structure": "a measured one from the Crystallography Open Database"}, "ground_state": {"method": "r²SCAN+U", "program": "dft", "energy_above_hull_meV_per_atom": 0, "magnetic_order": "ferrimagnetic", "kind_of_order_is_decided_in_this_method": false}, "notes_on_the_results": {"notes": ["The anisotropy is not settled, since the spins' response to spin–orbit coupling comes out unstable. An unstable response may be the method's fault, or the calculated collinear order may be no minimum.", "The remaining notes are on the crystal's structure and ground state.", "The magnetic order is undecided, since the lowest states are too close to rank with confidence."]}, "run_times": {"this_calculation": ["r²SCAN single point with force-theorem magnetic anisotropy, stopped by an error, 3 runs (35 atoms, 40 k-points, spin-polarised): 5.4 to 7.2 min each on 16 vCPUs (AMD EPYC), summing to 19 min."]}}